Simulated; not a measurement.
{"formula": "Ba12MgAu5", "space_group": "Immm", "property": "Mössbauer parameters", "of": {"nucleus": "197Au"}, "method": {"name": "r²SCAN", "program": "dft", "known_error": "Those of linear gold(I) were 11 to 38% too small, and those of square-planar gold(III) up to 1.9 mm/s off, most of all where the measured one is near zero. These runs use the DFT code's usual PAW data, as the ground state did."}, "notes": ["The hyperfine field rests on the calculated magnetic order, leaves out its orbital and dipolar parts, which can be as large, and isn't given as a value. It has hardly been tested at this nucleus, and may be several times off.", "Spin–orbit coupling is left out, which can move the gradients at and beside Au. In our tests it moved some heavy elements' by next to nothing, and Bi's in Bi₂Se₃ by over half.", "The gradients are those of the magnetic state, whose order, uneven filling of the orbitals or slight distortion can give a site a gradient or an asymmetry that the structure's symmetry forbids.", "Where the asymmetry is near 1, the signs and Vzz's axis say little.", "The line was fitted to shifts from −1.47 to +2.45 mm/s, so one outside that range may be further off.", "The remaining notes are on the crystal's structure and ground state.", "r²SCAN can give a metal moments that are too large, or that the real one lacks, and can choose the wrong order."], "values": {"sites": {"Au1": {"isomer_shift_mm_per_s": null, "quadrupole_splitting_mm_per_s": -2.35, "Vzz_1e21_V_per_m2": -22.1, "asymmetry": 0.07, "Vzz_axis": "along a", "contact_hyperfine_field_T": null}, "Au2": {"isomer_shift_mm_per_s": null, "quadrupole_splitting_mm_per_s": -1.68, "Vzz_1e21_V_per_m2": -14.8, "asymmetry": 0.66, "Vzz_axis": "along a", "contact_hyperfine_field_T": null}, "Au3": {"isomer_shift_mm_per_s": null, "quadrupole_splitting_mm_per_s": -1.53, "Vzz_1e21_V_per_m2": -12.8, "asymmetry": 0.9, "Vzz_axis": "along b", "contact_hyperfine_field_T": null}}}, "structure": {"cell": {"a": 10.943, "b": 11.735, "c": 12.192}, "sites": [["Ba", "8l", 0, 0.179, 0.283], ["Ba", "8m", 0.3162, 0, 0.1642], ["Ba", "8n", 0.2094, 0.3274, 0], ["Mg", "2a", 0, 0, 0], ["Au", "2c", 0.5, 0.5, 0], ["Au", "4h", 0, 0.3414, 0.5], ["Au", "4j", 0.5, 0, 0.376]], "relaxed_in": "r²SCAN", "starting_structure": "a calculated one from the Alexandria database"}, "ground_state": {"method": "r²SCAN", "program": "dft", "energy_above_hull_meV_per_atom": 28, "magnetic_order": "ferromagnetic", "kind_of_order_is_decided_in_this_method": false}, "notes_on_the_results": {"notes": ["The parameters are for atoms at rest. Velocities are for the γ ray of 77.3 keV. The splitting has the sign of eQVzz, for the ground level's tabulated quadrupole moment Q of +547 mb (Stone, IAEA, INDC(NDS)-0833, 2021). A site's number counts its element's sites in the structure's order.", "At Au1 the isomer shift comes out as +6.62 mm/s.", "At Au1 the calculation gives a contact hyperfine field of +4.6 T, counted as positive along the crystal's net spin moment.", "At Au2 the isomer shift comes out as +7.51 mm/s.", "At Au2 the calculation gives a contact hyperfine field of +56.2 T, counted as positive along the crystal's net spin moment.", "At Au3 the isomer shift comes out as +7.12 mm/s.", "At Au3 the calculation gives a contact hyperfine field of +18.1 T, counted as positive along the crystal's net spin moment.", "By Löwdin's projections in the DFT code, Au1's d orbitals hold 9.72 electrons, and dxy + dx²−y² − (dxz + dyz)/2 − dz² is −0.02, with z along the axis of Vzz; Au2's d orbitals hold 9.69 electrons, and dxy + dx²−y² − (dxz + dyz)/2 − dz² is 0.00, with z along the axis of Vzz; Au3's d orbitals hold 9.71 electrons, and dxy + dx²−y² − (dxz + dyz)/2 − dz² is −0.02, with z along the axis of Vzz. These counts move charge from anions to cations, so they compare only between sites with like neighbours, and to about 0.03 electron. A positive imbalance makes Vzz more positive, but uneven p orbitals, which aren't counted, often outweigh it.", "The isomer shift is against a source in Pt, from the density at the nucleus by a straight line that is fitted to the measured shifts of 12 sites. It misses those by nearly a fifth of their range, so the shift isn't given as a value."]}, "run_times": {"this_property": ["r²SCAN single point with electric field gradients (18 atoms, 256 k-points, spin-polarised): 4.5 min on 16 vCPUs (Intel Xeon).", "r²SCAN single point with electric field gradients on a coarser k-mesh as a check (18 atoms, 108 k-points, spin-polarised): 6.5 min on 16 vCPUs (Intel Xeon).", "r²SCAN single point (18 atoms, 108 k-points, spin-polarised): 18 min on 16 vCPUs (Intel Xeon).", "Together these used 7.8 vCPU-hours."]}}